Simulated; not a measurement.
{"formula": "Ba2InNbO6", "space_group": "Fm-3m", "property": "point defect", "of": {"defect": "Tb on In's site"}, "method": {"name": "HSE06 supercell at one k-point, with the atoms held where r²SCAN left them after a search in PBEsol, and corrected for its size, with the 4f electrons of Tb held in the core, as many as Tb³⁺ has", "program": "VASP 6.6.1, with our DFT code for the band gap and the permittivities, and pydefect 0.10.1 for the correction", "known_error": "This sort of defect wasn't checked systematically, but donors' levels deeper than 0.1 eV were 0.3 eV from measured ones on average, and anion vacancies' 0.5 eV; any level at which the 4f shell of Tb gains or loses an electron is missing, and so is any charge that needs one."}, "notes": ["The 4f electrons of Tb are held in the core, so any band edge, level or trapping that they would bring is left out.", "An electron that might trap itself beside it wasn't sought. This Tb has no valence electron left to give once the defect's charge is 0, so at +2 the further holes are on the host's atoms. Only the nearest neighbours are listed, so longer bonds may be left out.", "In such a compound of Nb, HSE06's gap may be too wide as well as too narrow, and the levels' depths err with it.", "The remaining notes are on the crystal's structure and ground state.", "In a wide-gap oxide of Ti, V, Nb, Ta, Mo or W, the gap in r²SCAN is typically 0 to 15% below the measured edge of absorption, by our tests."], "caution": "Some of these results are doubtful; see the notes after them.", "values": {"host_band_gap_eV": 5.12, "stable_charges": null, "transition_levels": [{"charges": "+2/0", "above_valence_band_eV": null, "below_conduction_band_eV": null}]}, "structure": {"cell": {"a": 8.307}, "sites": [["Ba", "8c", 0.25, 0.25, 0.25], ["In", "4a", 0, 0, 0], ["Nb", "4b", 0.5, 0.5, 0.5], ["O", "24e", 0.2603, 0, 0]], "relaxed_in": "r²SCAN", "starting_structure": "a calculated one from the Materials Project"}, "ground_state": {"method": "r²SCAN", "program": "our DFT code", "energy_above_hull_meV_per_atom": 0, "magnetic_order": "none"}, "notes_on_the_results": {"notes": ["Charges from +4 to −2 were calculated, in a supercell of 60 atoms whose images lie 10.2 Å apart. There, at one mean-value k-point, away from Γ, VASP relaxed 21 defect structures with PBEsol, and then, with r²SCAN, the best at each charge that the defect held. A relaxation stops, often at its first step in the second functional, once it is predicted to gain under 4 meV more in the first or 8 meV in the second, and that gain is counted. One that runs out of steps may have up to 50 meV left. The size correction (after Kumagai and Oba) uses a static permittivity of 29.", "VASP then ran HSE06 on four of the defect's structures and on the perfect cell, with the atoms held. Those are the states that were stable in r²SCAN or might become so, and the hybrid hasn't tested any other charge. The valence-band top is the perfect cell's highest level, moved by r²SCAN's step from its k-point to the true top, and the gap of 5.1 eV is HSE06's by our DFT code.", "The study in r²SCAN has these doubts. A hole traps itself beside it by 0.50 eV, and in the perfect crystal by 0.41 eV, so the defect hardly binds it, and the energy and levels at a charge of +1 aren't counted. Whether a charge more positive than 0 is stable isn't known, since that turns on an energy that this method can't give. The hybrid ran only on its structures, so a level beside a charge of +1 isn't settled here either.", "A charge of −2 isn't counted, since its last carriers are probably the band's own, which only so small a cell holds near the defect.", "As the Fermi level rises through the gap, the defect's charge seems to go from +2 to 0, then −2. (+2/0) isn't settled, and came out 0.40 eV above the valence-band top and 4.72 eV below the conduction-band bottom. It takes more than one electron at once, but there the charge +1 lies 0.07 eV higher, so near that a negative U isn't shown. (0/−2) isn't settled: at a charge of −1, its hole might trap itself in so polar a crystal, and no distortion that would trap it was calculated. Whatever that state's energy, the charges 0 and −2 cross 4.94 eV above the valence-band top and 0.18 eV below the conduction-band bottom. The charge of 0 may not be stable at all, since the state at a charge of −1 may lie lower.", "Counting from the valence-band top, the study from r²SCAN's energies, in the same gap, has (+2/+1) unsettled at 0.08 eV; (+1/0) at 0.50 eV. That study's energy at a charge of +1 isn't plain r²SCAN's, whose self-interaction tends to spread a carrier. The trapped hole's energy is taken from its orbital, as calculated in the same structure without that carrier. Not all of that study's levels are settled.", "At a charge of 0, it has 6 O at 2.22 Å, where In had 6 O at 2.16 Å. At a charge of −2, it has 6 O at 2.20 Å, where In had 6 O at 2.16 Å. At a charge of +2, it has 6 O at 2.12 to 2.26 Å, where In had 6 O at 2.16 Å, and one O atom has moved 1.5 Å off its site, and two O have formed a bond of 1.51 Å.", "At a charge of +2, HSE06 leaves a force of 1.2 eV/Å, net of any in the perfect cell, on an atom, so that state might gain up to some tenths of an eV by relaxing. At a charge of −2 a carrier has a wide orbital, which in so small a cell gains up to 0.15 eV too much by exchange with itself, so it may be bound that much less. With self-interaction taken out, the study in r²SCAN traps a hole 0.50 eV from the valence-band top, at a charge of +1. Methods can differ by half an eV or more on such a carrier, even on one structure."]}, "run_times": {"this_property": ["Our DFT code, r²SCAN single point (10 atoms, 4×4×4 k-mesh): 7 s on 4 vCPUs (AMD EPYC).", "Our DFT code, HSE06 single point (10 atoms, 4×4×4 k-mesh): 28 s on 16 vCPUs (AMD EPYC).", "Our DFT code, r²SCAN single point with band energies (10 atoms, 5×5×5 k-mesh, bands at 4 k-points): 13 s on 4 vCPUs (AMD EPYC).", "Our DFT code, r²SCAN DFPT Γ-point phonons, permittivity and Born charges with their ground state (10 atoms, 4×4×4 k-mesh, further k-points of its own for the field's response): 39 s on 4 vCPUs (AMD EPYC).", "pydefect, finite-size charge corrections, 25 runs: 2 to 3 s each on 4 vCPUs (AMD EPYC), summing to 53 s.", "Its runs, timed or not, include those on the perfect crystal, and the semilocal search for the defect's structures."]}}